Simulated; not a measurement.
{"formula": "Pd7In", "space_group": "I4/mmm", "property": "optical response and colour of a metal", "method": {"name": "r²SCAN", "program": "dft", "known_error": "In our tests on 21 metals, its reflectance near 633 nm missed the measured one by 4 percentage points in the median, but by 19 to 28 in copper, TiN and AuAl₂, and in an earlier test by 38 in VN."}, "notes": ["The spectrum is that of independent particles, without local fields or spin–orbit coupling. The free electrons' damping isn't calculated, but taken as 0.1 eV. The transitions between bands are smeared by 0.1 eV, and their lifetimes, which would smooth peaks and dips, are left out.", "A reflectance is a flat surface's at normal incidence, and the colour is that of its mirror reflection in daylight. They and ε are means over polarisations. The film is free-standing and has that mean ε, and the sunlight is AM1.5G. The sphere is far smaller than the wavelength, and a value for a range is a mean over photon energy.", "The lowest plasmon is taken as the first energy at which ε₁ rises through zero with an ε₂ under 2, or under 5 if that zero is sharp."], "values": {"unscreened_plasma_energy_of_free_electrons_eV": 4.97, "least_unscreened_plasma_energy_over_polarisations_eV": 3.97, "polarisation_of_plasmon_and_onset": "across c", "lowest_plasmon_eV": null, "interband_onset_eV": null, "reflectance_percent": {"450 nm": 61, "550 nm": 64, "633 nm": 68, "650 nm": 68}, "permittivity_at_633_nm": {"ε1": -12, "ε2": 18}, "interband_ε2": {"0.5 eV": 95, "0.75 eV": 54, "1 eV": 39, "1.25 eV": 35, "1.5 eV": 29, "2 eV": 18, "3 eV": 10, "5 eV": 5.3}, "plasmonic_quality_−ε1/ε2_at_633_nm": 0.66, "colour_CIELAB": {"L*": 84, "a*": 1, "b*": 3, "C*": 3}, "sunlight_absorbed_by_an_opaque_piece_percent": 30, "daylight_through_a_10_nm_film_percent": 24, "width_of_hyperbolic_range_eV": 0.0, "absorption_of_a_small_sphere_in_water_um2_per_um3": {"400 to 700 nm": 17, "700 to 1350 nm": 3.7}, "mean_interband_ε2_from_800_to_2500_nm": 45}, "structure": {"cell": {"a": 3.944, "c": 15.863}, "sites": [["Pd", "2a", 0, 0, 0], ["Pd", "4e", 0, 0, 0.2495], ["Pd", "8g", 0, 0.5, 0.1263], ["In", "2b", 0, 0, 0.5]], "relaxed_in": "r²SCAN", "starting_structure": "a calculated one from the Alexandria database"}, "ground_state": {"method": "r²SCAN", "program": "dft", "energy_above_hull_meV_per_atom": 9, "magnetic_order": "none"}, "notes_on_the_results": {"notes": ["The DFT code found the electrons' ground state again for the spectrum, with its own PAW datasets, at the structure that an earlier build had relaxed. The spectrum's ε₁ includes, at each photon energy, the part from the empty bands above those that are summed, and from the atoms' cores where their datasets allow that.", "The free electrons' plasma energy is 4.97 eV (5.4 across c and 4.0 along c). The plasmon is given for light polarised across c, where the crystal conducts best. That polarisation's ε₁ first rises through zero at 7.08 eV, but with an ε₂ of 2.6 that is too damped to count as a plasmon. With such a loss a zero counts only if its width is under a fifth of its energy, and this one's width is 4.55 eV. That polarisation has no plasmon up to 24 eV.", "For light polarised across c, the ε₂ of the transitions between bands is already over 1 at 0.3 eV, the lowest energy that is looked at, so no onset is given.", "The absorption of a small sphere of it in water has no strong, clear peak between 0.5 and 5 eV, but rises to 92 μm² per μm³ by 5 eV. The sphere's plasmon needs ε₁ near −3.5 and a small ε₂."]}, "run_times": {"this_property": ["r²SCAN single point with independent-particle optics (8 atoms, 512 k-points, 74 empty bands, k·p interpolation between the k-points): 24 s on 16 vCPUs (Intel Xeon)."]}}